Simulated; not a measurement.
{"material": "amorphous SiO₂/largely crystalline HfO₂ with an oxide layer of 75% Ba and 25% Rb", "family": "dipole layers between amorphous silica and largely crystalline hafnia", "design": {"dopant": "Ba", "codopant": "Rb", "share": 25}, "added_cations_1e14_per_cm2": {"Ba": 5.44, "Rb": 1.81}, "method": "Learned potentials made this structure. NEP89 quenched the two films, and PET-MAD relaxed them, and then, with every mass set to 25 u, melted the middle of the stack at 5000 K, held it at 3200 K for 4.5 ps, cooled it to 1400 K in 9 ps and then to 100 K, and relaxed it. r²SCAN at 500 eV (PAW, Γ point, dipole correction) then relaxed it for up to 12 steps, towards 0.12 eV/Å. Atoms tagged 0 stayed where the potentials put them, and those tagged 2 moved as one body. The undoped stacks' and crystalline oxides' values were calculated beforehand in the DFT code, with the same PAW files. A threshold shift is the vacuum step of a blank, which is the same stack with a layer of HfO₂, less this stack's.", "check_against_measurements": "This method missed its check: for six elements, differences between mean shifts were 0.32 V off, where 0.25 was allowed and predicting no change gives 0.44. That supports a large change's direction, and not its size. The other quantities are unchecked. No measured shift was compared for Ba. No measured shift was compared for Rb.", "limits": "There is no silicon channel, gate metal or fixed charge, and the layer was put at the interface by hand. The potentials have no explicit long-range electrostatics. PET-MAD's energies favour large dipoles more than r²SCAN's do, so it probably exaggerates differences between layers. The slab's free faces can set its gap. The melt's height is fixed by an assumed volume for each oxide, which the added thickness mostly repeats.", "note": "This is one small glass. Its step scatters from glass to glass by 0.6 to 1.2 V, depending on the layer, so only the mean of many is a prediction. A state's shares are as the DFT code divides it among the atoms, and another division would give other shares.", "zero_of_the_shifts": "The blank only adds HfO₂ to HfO₂, which should shift nothing, yet its vacuum step lies 0.26 ± 0.05 V from that of the stack with no layer, for an unknown cause. So the zero of these shifts is unsure by about that much, and those from the blank were mostly more negative than the measured ones.", "threshold_shift_of_all_cells_V": {"mean": -1.419, "standard_error": 0.091, "cells": 123, "mean_from_the_stack_with_no_layer": -1.155}, "r2SCAN": {"vacuum_step_hafnia_less_silica_eV": 0.2, "slab_gap_eV": 3.541, "highest_filled_state_shares": {"O": 0.95, "Si": 0.04, "Hf": 0.0, "Ba": 0.0, "Rb": 0.02}, "lowest_empty_state_shares": {"O": 0.64, "Si": 0.3, "Hf": 0.01, "Ba": 0.02, "Rb": 0.03}, "threshold_shift_V": -1.759, "largest_force_left_eV_per_angstrom": 0.095, "dopants": {"Ba": {"effective_coordination_number": 6.04, "oxygen_bond_angstrom": 2.738, "share_of_its_oxygens_on_Si": 0.68, "share_of_its_oxygens_on_Hf": 0.5}, "Rb": {"effective_coordination_number": 6.33, "oxygen_bond_angstrom": 2.991, "share_of_its_oxygens_on_Si": 1.0, "share_of_its_oxygens_on_Hf": 0.0}}, "Si_O_Si_bridges": 41, "oxygens_on_one_Si": 14, "O_O_bonds": 0}, "structure_from_the_learned_potentials": {"cell_angstrom": [10.5, 10.5, 30.0], "elements": "O O Si O O O O Si Si O O Si O O O Si O O Si Si Si O O Si O O O Si O O Si Si O O O O O Si Si O O O Si Si O O Si O O Si O O O O O O O O O Si O Si Si O O O O Si Si O O Si O Hf O Hf O Hf Hf O O Hf Hf O O O O Hf O O O O O O O Hf O Hf O Hf O Hf O O Hf O O Hf O O O Hf O Hf O O O O O Hf O O O Hf O O O O Hf Hf O Hf Hf Hf O O O Hf O O O O O Hf O Ba Rb O O O Ba Rb Ba O Ba Ba O Ba O", "tags": "011101000101001110010010000011001100010010101110111010100001101011110111112211121121222211222112111112122111222222221111121112121221121222211222111111111111111", "positions_angstrom": [[2.293, 9.936, 7.379], [7.742, 0.489, 10.238], [7.394, 8.939, 16.427], [2.875, 5.314, 10.953], [10.026, 10.475, 7.584], [9.451, 7.291, 13.428], [7.614, 9.796, 6.275], [3.198, 8.731, 6.784], [0.568, 2.601, 8.852], [3.578, 2.754, 10.699], [9.346, 1.275, 5.487], [3.77, 1.286, 11.512], [1.461, 1.271, 8.86], [9.196, 4.045, 5.619], [8.69, 4.798, 12.786], [8.297, 6.148, 13.672], [6.508, 8.007, 17.398], [6.15, 9.936, 8.431], [1.002, 10.329, 8.278], [7.812, 3.392, 13.116], [3.392, 6.002, 7.661], [3.493, 7.612, 7.937], [6.314, 3.634, 13.53], [0.441, 7.893, 5.984], [5.853, 1.203, 6.469], [0.282, 7.858, 7.626], [1.754, 5.787, 7.727], [6.083, 5.442, 6.926], [6.891, 6.703, 13.039], [5.15, 0.627, 10.883], [0.398, 6.431, 8.436], [9.341, 2.633, 6.408], [8.705, 2.469, 14.089], [3.758, 1.585, 13.13], [2.081, 8.043, 5.712], [0.166, 2.857, 7.31], [4.703, 9.292, 6.303], [3.011, 4.078, 9.886], [6.062, 10.117, 6.814], [10.09, 9.16, 5.403], [1.221, 6.412, 12.577], [6.029, 2.026, 8.93], [0.548, 7.678, 13.438], [9.2, 10.286, 6.179], [0.832, 9.504, 9.699], [4.88, 7.156, 14.814], [1.656, 9.376, 11.108], [9.614, 5.577, 7.84], [9.69, 2.467, 9.703], [3.305, 1.449, 14.749], [1.464, 3.747, 9.53], [6.267, 6.156, 8.369], [1.133, 7.834, 14.896], [4.55, 5.86, 6.46], [2.564, 8.003, 10.908], [10.116, 6.56, 5.472], [7.469, 5.895, 6.153], [5.995, 3.833, 6.93], [8.076, 2.392, 7.388], [6.223, 0.6, 9.641], [2.571, 0.213, 11.296], [9.087, 5.544, 6.264], [8.856, 1.633, 10.83], [3.85, 4.76, 8.63], [9.8, 0.94, 11.868], [0.567, 6.492, 10.028], [5.612, 8.998, 12.877], [1.844, 6.568, 11.107], [6.465, 2.39, 7.412], [7.832, 2.685, 11.58], [0.75, 8.983, 12.411], [5.986, 7.842, 13.882], [6.546, 4.59, 20.916], [8.12, 0.731, 20.53], [4.698, 0.535, 22.588], [8.19, 1.797, 24.166], [4.863, 10.226, 18.542], [9.93, 3.252, 19.331], [1.604, 3.351, 16.404], [6.436, 2.948, 24.595], [6.751, 10.473, 16.355], [5.15, 1.122, 17.022], [9.937, 4.382, 23.064], [9.826, 9.736, 20.881], [4.698, 5.785, 22.582], [9.944, 0.506, 24.541], [1.187, 0.54, 22.583], [4.692, 7.044, 24.164], [2.513, 4.53, 17.675], [6.476, 2.618, 17.123], [9.946, 8.198, 24.593], [8.194, 8.513, 22.78], [4.695, 8.512, 22.775], [6.248, 9.855, 20.948], [8.161, 4.624, 18.836], [4.691, 1.797, 24.166], [8.329, 2.076, 18.936], [4.888, 5.921, 20.454], [3.943, 0.148, 15.505], [6.541, 3.304, 19.115], [7.906, 9.86, 19.054], [1.188, 1.797, 24.165], [1.142, 4.554, 15.058], [1.187, 3.264, 22.774], [1.19, 7.048, 24.16], [2.949, 9.962, 20.899], [3.914, 2.579, 15.804], [1.295, 0.721, 20.418], [6.447, 0.506, 24.538], [4.69, 3.259, 22.772], [2.94, 5.755, 24.526], [9.943, 9.634, 23.067], [8.186, 5.79, 22.583], [2.939, 4.378, 23.061], [8.188, 3.263, 22.776], [1.182, 5.788, 22.58], [6.375, 1.87, 20.55], [3.176, 4.786, 20.838], [0.839, 10.112, 18.73], [9.71, 9.007, 18.964], [8.976, 8.956, 16.865], [2.941, 8.195, 24.592], [10.281, 3.488, 17.259], [4.549, 0.719, 20.472], [9.987, 1.744, 20.708], [6.441, 5.755, 24.54], [9.86, 4.544, 20.868], [6.441, 8.196, 24.597], [6.006, 8.626, 19.26], [6.446, 9.63, 23.069], [8.198, 0.539, 22.585], [3.113, 3.528, 19.327], [8.337, 5.864, 20.422], [6.439, 4.382, 23.066], [6.716, 7.1, 20.386], [9.938, 2.949, 24.593], [2.941, 0.505, 24.534], [8.192, 7.045, 24.168], [2.94, 2.946, 24.592], [4.361, 7.497, 19.376], [4.993, 4.659, 18.867], [1.193, 8.514, 22.77], [9.937, 5.756, 24.536], [2.944, 9.63, 23.067], [2.983, 1.974, 20.765], [5.64, 4.783, 15.714], [6.097, 5.018, 10.819], [7.234, 8.473, 14.863], [4.524, 2.145, 18.747], [1.33, 2.455, 19.018], [8.898, 1.469, 16.447], [7.966, 7.93, 9.352], [0.578, 3.224, 12.964], [1.708, 1.717, 14.928], [10.017, 6.155, 16.625], [7.416, 0.089, 13.164], [8.105, 5.702, 15.188], [3.238, 8.246, 16.371], [9.549, 7.074, 19.298]]}, "structure_after_r2SCAN": {"cell_angstrom": [10.5, 10.5, 30.0], "elements": "O O Si O O O O Si Si O O Si O O O Si O O Si Si Si O O Si O O O Si O O Si Si O O O O O Si Si O O O Si Si O O Si O O Si O O O O O O O O O Si O Si Si O O O O Si Si O O Si O Hf O Hf O Hf Hf O O Hf Hf O O O O Hf O O O O O O O Hf O Hf O Hf O Hf O O Hf O O Hf O O O Hf O Hf O O O O O Hf O O O Hf O O O O Hf Hf O Hf Hf Hf O O O Hf O O O O O Hf O Ba Rb O O O Ba Rb Ba O Ba Ba O Ba O", "tags": "011101000101001110010010000011001100010010101110111010100001101011110111112211121121222211222112111112122111222222221111121112121221121222211222111111111111111", "positions_angstrom": [[2.293, 9.936, 7.379], [7.769, 0.479, 10.219], [7.706, 9.099, 15.994], [2.902, 5.336, 10.907], [10.026, 10.475, 7.584], [9.667, 7.266, 13.455], [7.614, 9.796, 6.275], [3.198, 8.731, 6.784], [0.568, 2.601, 8.852], [3.586, 2.774, 10.611], [9.346, 1.275, 5.487], [3.786, 1.312, 11.377], [1.461, 1.271, 8.86], [9.196, 4.045, 5.619], [8.817, 4.855, 12.581], [8.443, 6.192, 13.49], [6.824, 8.201, 16.993], [6.15, 9.936, 8.431], [1.002, 10.329, 8.278], [7.986, 3.464, 13.012], [3.392, 6.002, 7.661], [3.493, 7.612, 7.937], [6.473, 3.607, 13.442], [0.441, 7.893, 5.984], [5.853, 1.203, 6.469], [0.282, 7.858, 7.626], [1.754, 5.787, 7.727], [6.083, 5.442, 6.926], [7.116, 6.775, 12.729], [5.156, 0.64, 10.804], [0.398, 6.431, 8.436], [9.341, 2.633, 6.408], [8.956, 2.602, 13.941], [3.908, 1.64, 12.973], [2.081, 8.043, 5.712], [0.166, 2.857, 7.31], [4.703, 9.292, 6.303], [2.992, 4.102, 9.855], [6.062, 10.117, 6.814], [10.09, 9.16, 5.403], [1.388, 6.491, 12.556], [6.029, 2.026, 8.93], [0.737, 7.737, 13.433], [9.2, 10.286, 6.179], [0.827, 9.505, 9.683], [5.096, 7.318, 14.492], [1.689, 9.405, 11.063], [9.614, 5.577, 7.84], [9.693, 2.457, 9.68], [3.494, 1.478, 14.59], [1.447, 3.761, 9.53], [6.267, 6.156, 8.369], [1.372, 7.907, 14.868], [4.55, 5.86, 6.46], [2.618, 8.054, 10.806], [10.116, 6.56, 5.472], [7.469, 5.895, 6.153], [5.995, 3.833, 6.93], [8.076, 2.392, 7.388], [6.269, 0.593, 9.614], [2.583, 0.261, 11.215], [9.087, 5.544, 6.264], [8.915, 1.572, 10.822], [3.85, 4.76, 8.63], [9.927, 0.918, 11.805], [0.604, 6.499, 10.024], [5.799, 8.991, 12.401], [1.912, 6.622, 11.063], [6.465, 2.39, 7.412], [7.904, 2.66, 11.531], [0.876, 9.038, 12.412], [6.197, 7.94, 13.516], [6.986, 4.814, 20.479], [8.557, 0.936, 20.102], [5.155, 0.762, 22.153], [8.647, 2.023, 23.732], [5.265, 10.436, 18.186], [10.353, 3.455, 18.934], [1.944, 3.483, 16.137], [6.893, 3.175, 24.161], [7.108, 10.659, 15.964], [5.53, 1.317, 16.703], [10.393, 4.609, 22.63], [10.277, 9.94, 20.414], [5.154, 6.011, 22.148], [10.4, 0.733, 24.106], [1.644, 0.767, 22.149], [5.149, 7.271, 23.729], [2.935, 4.769, 17.254], [6.848, 2.79, 16.736], [10.403, 8.424, 24.159], [8.65, 8.74, 22.346], [5.152, 8.738, 22.341], [6.712, 10.087, 20.518], [8.601, 4.84, 18.424], [5.148, 2.024, 23.732], [8.752, 2.284, 18.536], [5.33, 6.137, 20.031], [4.319, 0.226, 15.208], [6.992, 3.513, 18.705], [8.341, 10.075, 18.606], [1.645, 2.024, 23.731], [1.464, 4.57, 14.699], [1.644, 3.491, 22.339], [1.646, 7.274, 23.726], [3.388, 10.185, 20.451], [4.123, 2.647, 15.581], [1.732, 0.912, 19.974], [6.904, 0.733, 24.104], [5.147, 3.485, 22.337], [3.396, 5.982, 24.091], [10.4, 9.861, 22.633], [8.643, 6.017, 22.149], [3.396, 4.604, 22.627], [8.644, 3.49, 22.341], [1.639, 6.015, 22.146], [6.821, 2.095, 20.141], [3.62, 5.018, 20.406], [1.258, 10.306, 18.243], [10.131, 9.199, 18.519], [9.287, 9.076, 16.409], [3.397, 8.422, 24.157], [10.601, 3.656, 16.883], [4.977, 0.967, 20.083], [10.446, 1.951, 20.282], [6.898, 5.982, 24.105], [10.309, 4.777, 20.438], [6.897, 8.423, 24.163], [6.44, 8.841, 18.874], [6.903, 9.857, 22.635], [8.655, 0.766, 22.15], [3.542, 3.758, 18.916], [8.773, 6.074, 20.014], [6.896, 4.608, 22.632], [7.153, 7.32, 19.96], [10.395, 3.175, 24.159], [3.397, 0.732, 24.1], [8.649, 7.271, 23.733], [3.396, 3.173, 24.157], [4.781, 7.717, 18.959], [5.427, 4.886, 18.425], [1.649, 8.741, 22.335], [10.394, 5.983, 24.101], [3.4, 9.857, 22.632], [3.375, 2.205, 20.344], [5.692, 4.97, 15.528], [6.117, 4.796, 10.7], [7.411, 8.686, 14.437], [4.957, 2.375, 18.394], [1.772, 2.659, 18.524], [9.401, 1.456, 16.108], [7.629, 7.884, 9.982], [0.734, 3.201, 12.746], [1.91, 1.702, 14.807], [10.177, 6.22, 16.303], [6.781, 0.567, 13.214], [8.127, 5.75, 14.98], [3.584, 8.34, 16.321], [9.966, 7.282, 18.869]]}, "run_times": ["melt and quench of 2 cells with the learned potential PET-MAD, 64 runs (159 atoms): 1,761 to 6,635 s each on 4 vCPUs (AMD EPYC, Intel Xeon).", "r²SCAN relaxation, 123 runs (159 atoms): 126 to 4,817 s each on 16 vCPUs (AMD EPYC, Intel Xeon).", "HSE06 single point, 4 runs (159 atoms): 655 to 1,001 s each on 16 vCPUs (Intel Xeon)."]}